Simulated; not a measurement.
{"formula": "CaPaNb2O8", "space_group": "I-4", "property": "Bader charges", "method": {"name": "r²SCAN, with Bader's analysis of the density", "program": "our DFT code", "known_error": "In our tests on over 100 crystals, our DFT code's and VASP's mean charges of an element differed by 0.01 e in the median, and by about 0.3 e at most, in perchlorates, where our DFT code's match a calculation with all the electrons."}, "notes": ["A Bader charge is not an oxidation state: in a salt it's usually smaller, and in an alloy it also counts how the atoms share the space.", "Our own script averages the atoms' charges, and gives any maximum of the density on a bond between two like atoms of a non-metal or metalloid to those atoms.", "The values leave out spin–orbit coupling.", "The remaining notes are on the crystal's structure and ground state.", "Few compounds of Pa have been made, so a missing competing phase is likelier than usual.", "A partly filled 5f shell has several states in r²SCAN, and a calculation can end in one that is up to 0.1 eV per atom above the lowest, with another gap and another ranking of the magnetic orders.", "r²SCAN puts the filled 5f levels of protactinium too high and the empty ones too low, so the real gap may be much wider than r²SCAN's, as it was by 1.5 to 2 eV in our tests of three dioxides.", "The ground state's two gaps alone don't show whether spin–orbit coupling has inverted the bands.", "With spin–orbit coupling a gap in r²SCAN is usually too narrow, unless the bands are inverted, so it needn't be nearer the real one than the gap without.", "r²SCAN can choose the wrong magnetic order, or give one to a crystal that really has none."], "caution": "The crystal's structure or ground state is in some doubt; see the notes after the results.", "structure": {"cell": {"a": 5.269, "c": 11.143}, "sites": [["Ca", "2a", 0, 0, 0], ["Pa", "2c", 0, 0.5, 0.25], ["Nb", "2b", 0, 0, 0.5], ["Nb", "2d", 0, 0.5, 0.75], ["O", "8g", 0.1712, 0.2445, 0.4086], ["O", "8g", 0.179, 0.747, 0.8366]], "relaxed_in": "r²SCAN", "starting_structure": "a calculated one from the Alexandria database"}, "values": {"mean_charges_e": {"Ca": 1.64, "Pa": 2.8, "Nb": 2.77, "O": -1.25}, "mean_basin_volumes_Å3": {"Ca": 11.2, "Pa": 16.1, "Nb": 9.9, "O": 13.4}}, "ground_state": {"method": "r²SCAN", "program": "our DFT code", "energy_above_hull_meV_per_atom": 41, "magnetic_order": "antiferromagnetic"}, "notes_on_the_results": {"notes": ["The remaining notes are on the crystal's structure and ground state.", "The ground state's moments on protactinium are the spins alone, without the orbital moments that spin–orbit coupling brings. The real moments on protactinium, and their order, may be quite different, or they may vanish."]}, "run_times": {"this_property": ["Our DFT code, r²SCAN single point with Bader charges (24 atoms, 128 k-points, spin-polarised): 53 s on 16 vCPUs (Intel Xeon)."]}}